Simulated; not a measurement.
{"formula": "Ir4Pt", "space_group": "Immm", "property": "relaxed structure and formation energy", "method": {"name": "r²SCAN", "program": "dft", "known_error": "On alloys and other crystals with few anions or none in our tests, it missed measured formation enthalpies by 0.05 eV per atom and volumes by 1.5% on average. Its competing phases and elements may have used any of our builds. Put on one zero, their energies agreed within 0.13 meV per atom in nine of ten, but about one magnetic run in fifty ended in another state."}, "notes": ["A learned potential took the relaxation's first steps, and DFT finished it. No distortion of lower symmetry was looked for, except any that an order of spins or orbitals brings, so the crystal may be unstable against one.", "The values with spin–orbit coupling rest on a further run, with no atom moved. All the others leave it out.", "The hull is built from a list of measured and predicted phases of these elements, in the same method. Most of those were relaxed by a learned potential and then loosely by DFT, which in a few left the potential's cell as it was.", "In our tests the cohesive energies of 22 transition metals missed by 0.4 eV per atom on average, and a compound carries its elements' errors in proportion.", "The states at the Fermi level are averaged over about 0.1 eV.", "A label such as Ir1 counts that element's sites, in the structure's order.", "The formation energy is relative to fcc Ir and fcc Pt.", "Our list of phases has no other structure of this formula, so none was compared."], "structure": {"cell": {"a": 2.732, "b": 3.856, "c": 13.677}, "sites": [["Ir", "4i", 0, 0, 0.2008], ["Ir", "4i", 0, 0, 0.3975], ["Pt", "2a", 0, 0, 0]], "relaxed_in": "r²SCAN", "before_relaxation": {"source": "a calculated one from the Alexandria database", "space_group": "Immm", "cell": {"a": 2.754, "b": 3.88, "c": 13.795}, "sites": [["Ir", "4i", 0, 0, 0.201], ["Ir", "4i", 0, 0, 0.3975], ["Pt", "2a", 0, 0, 0]]}}, "values": {"formation_energy_eV_per_atom": 0.045, "energy_above_hull_meV_per_atom": 45, "cohesive_energy_eV_per_atom": 6.79, "band_gap_eV": 0.0, "states_at_fermi_level_per_eV_per_atom": 0.98, "unenhanced_sommerfeld_coefficient_mJ_per_K2_per_mol_of_atoms": 2.31, "density_g_per_cm3": 22.22, "volume_Å3_per_atom": 14.41, "magnetic_order": "none", "formation_energy_with_spin_orbit_eV_per_atom": 0.044, "band_gap_with_spin_orbit_eV": 0.0, "states_at_fermi_level_with_spin_orbit_per_eV_per_atom": 0.97, "dimensions_of_bonding": 3, "is_polar": false, "nearest_neighbours_Å": {"Ir–Ir": 2.69, "Pt–Pt": 2.73}, "neighbours": {"Ir1": "11 Ir (1 at 2.69, 8 at 2.72 and 2 at 2.73 Å) and 1 Pt at 2.75 Å [cuboctahedron]", "Ir2": "8 Ir at 2.69 to 2.80 Å and 4 Pt at 2.75 Å [cuboctahedron]", "Pt": "2 Pt at 2.73 Å and 10 Ir at 2.75 Å [cuboctahedron]"}, "lowest_mixture_of_other_formulas": [{"formula": "Ir", "share_of_atoms": 0.8}, {"formula": "Pt", "share_of_atoms": 0.2}], "energy_above_that_mixture_meV_per_atom": 45}, "notes_on_the_results": {"notes": ["No lower state came from starting with parallel or opposed spins."]}, "run_times": {"relaxation_and_ground_state": ["The learned potential PET-MAD, first guess at the structure, which DFT may not use (5 atoms): 11 s on 4 vCPUs (AMD EPYC).", "r²SCAN single point, 15 runs: from 5 s (5 atoms, 480 k-points, light settings) to 19 s (5 atoms, 1,280 k-points) on 4 vCPUs, summing to 3.0 min.", "r²SCAN single point (10 atoms, 240 k-points, spin-polarised, light settings): 10 s on 16 vCPUs (AMD EPYC).", "r²SCAN relaxation (5 atoms, 560 k-points, 5 steps): 15 s on 4 vCPUs (AMD EPYC).", "r²SCAN relaxation (5 atoms, 1,280 k-points, 4 steps): 8 s on 16 vCPUs (AMD EPYC).", "r²SCAN single point with band energies (5 atoms, 560 k-points, bands at 535 k-points): 14 s on 4 vCPUs (AMD EPYC).", "r²SCAN single point with density of states (5 atoms, 384 k-points, 3,072-point k-mesh for the density of states): 19 s on 4 vCPUs (AMD EPYC).", "r²SCAN+SOC single point with density of states (5 atoms, 384 k-points, 3,072-point k-mesh for the density of states): 16 s on 16 vCPUs (AMD EPYC).", "Together these used 25 vCPU-minutes."]}}